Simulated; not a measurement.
{"material": "FeB₄ on β-Ga₂O₃(100)", "family": "contacts to zinc oxide and gallium oxide", "design": {"semiconductor": "beta-Ga2O3", "face": "(100)", "contact": "FeB4"}, "name": "FeB₄ on β-Ga₂O₃(100)", "semiconductor": "beta-Ga2O3", "semiconductor_face": "(100)", "contact": "FeB4", "contact_structure": "relaxed from COD 1512396", "contact_space_group": "Pnnm", "spin": "none, so any magnetic order is left out", "terminating_element": null, "segregated_element": null, "method": "Periodic cells of alternating semiconductor and contact, each with two interfaces and its own orientation of the contact, which takes the strain. The learned potential PET-MAD chose each cell's endings and arrangement. The DFT code then relaxed all but the semiconductor's middle in r²SCAN (PAW, 480 eV). A barrier joins r²SCAN's Fermi level to the bulk's HSE06 band edges through the electrostatic potential in that middle. It and the interface energy are means of the cell's two interfaces. The interface energy is against the bulk semiconductor and the strained contact, whose strain energy is the learned potential's, at the chemical potentials given, which are in the middle of any range that is left free, and against the pure element for any added atoms. That with no reservoir has each cell at the potentials that favour it least, of those that the two crystals allow. A relaxation has settled once its forces are under 0.12 eV/Å and the next step promises under 0.03 eV, or once they are under 0.35 eV/Å and two steps have gained under 0.03 eV.", "check_against_measurements": {"summary": "This method failed its comparison with measurements on such contacts. Against published electron barriers of 28 contacts on ZnO and β-Ga₂O₃, it was 0.57 eV off (root mean square), and 0.28 eV too low on average. The difference between two contacts was 0.75 eV off, which is worse than the 0.25 eV of predicting none, as it makes barriers vary with the metal far more than measured ones do. Compounds and interface energies are unchecked. That comparison came before the search was made to favour stoichiometric faces, and a rerun of most of its cases was still worse than predicting none. The calculated gaps of ZnO and β-Ga₂O₃ are only 2.50 and 4.19 eV, against a measured 3.35 (as quoted in Allen's thesis, University of Canterbury, 2008) and 4.88 (as quoted by Mock et al., Physical Review B 96, 245205, 2017), so hole barriers are probably too low. So these values are this method's, and aren't known to be a real contact's.", "properties": {}}, "notes": ["every interface is clean and at 0 K; the search lets the outer 3 to 4 Å of each crystal mix, which for a reactive metal can take up most or all of the contact, as that may be only 11 Å thick", "the search is short and can miss the lowest arrangement, and the barriers have no image lowering or band bending", "the k-mesh is shifted to leave out the zone's centre, so states at a band's very edge aren't sampled; a negative barrier means that the Fermi level lies in the band, and its size is rough", "in choosing the cells, any more or less O than a stoichiometric face has was priced at whichever end of the semiconductor's range of chemical potentials favours it least"], "caution": "Some of these results are doubtful; see the notes after them.", "electron_barrier_eV": 0.26, "hole_barrier_eV": 3.92, "hse06_band_gap_eV": 4.19, "interface_energy_J_per_m2": 2.7, "interface_energy_with_no_reservoir_J_per_m2": 2.95, "values_are": "means over the cells", "cells_without_a_result": 0, "barrier_standard_error_eV": 0.16, "barrier_standard_error_is": "from the 0.27 eV by which such a contact's cells usually scatter", "chemical_potentials_against_the_elements_eV": {"Ga": -2.61, "O": -1.74, "Fe": -0.23, "B": -0.06}, "cells": [{"contact_face": "(010)", "contact_strains_percent": [1.0, -3.1], "area_angstrom2": 52.9, "formula": "B86Fe26Ga51O77", "electron_barrier_eV": 0.08, "hole_barrier_eV": 4.1, "interface_energy_J_per_m2": 2.26, "k_mesh": [6, 4, 1], "largest_force_eV_per_angstrom": 0.066, "relaxation_settled": true, "thickest_mixed_layer_angstrom": 0.0, "contact_atoms": 112, "contact_atoms_over_3.6_angstrom_from_the_semiconductors": 78, "structure_from_the_learned_potential": {"lattice_angstrom": [[0.0, 5.808, 0.0], [-9.115, 0.0, 0.0], [-1.259, -2.766, 41.095]], "species": ["B", "B", "B", "B", "Fe", "Fe", "Fe", "Fe", "B", "B", "B", "B", "B", "B", "B", "B", "B", "B", "B", "B", "B", "B", "B", "B", "Fe", "Fe", "Fe", "Fe", "B", "Fe", "O", "O", "O", "O", "O", "Ga", "Ga", "Ga", "O", "Ga", "Ga", "Ga", "O", "O", "O", "O", "O", "O", "Ga", "Ga", "Ga", "Ga", "Ga", "Ga", "O", "O", "O", "O", "O", "O", "O", "O", "O", "O", "O", "O", "Ga", "Ga", "Ga", "Ga", "Ga", "Ga", "O", "O", "O", "O", "O", "O", "Ga", "Ga", "Ga", "Ga", "Ga", "Ga", "O", "O", "O", "O", "O", "O", "O", "O", "O", "O", "O", "O", "Ga", "Ga", "Ga", "Ga", "Ga", "Ga", "O", "O", "O", "O", "O", "O", "Ga", "Ga", "Ga", "Ga", "Ga", "Ga", "O", "O", "O", "O", "O", "O", "O", "O", "O", "O", "O", "O", "Ga", "Ga", "Ga", "Ga", "Ga", "Ga", "O", "O", "O", "O", "O", "O", "Ga", "Ga", "Ga", "Ga", "O", "O", "Ga", "Ga", "O", "O", "O", "O", "O", "O", "O", "O", "Ga", "Ga", "Ga", "O", "B", "B", "B", "Fe", "B", "B", "Fe", "Fe", "Fe", "Fe", "B", "B", "B", "B", "B", "B", "B", "B", "B", "B", "B", "B", "B", "B", "B", "B", "Fe", "Fe", "Fe", "Fe", "B", "B", "B", "B", "B", "B", "B", "B", "B", "B", "B", "B", "B", "B", "B", "B", "Fe", "Fe", "Fe", "Fe", "B", "B", "B", "B", "B", "B", "B", "B", "B", "B", "B", "B", "B", "B", "B", "B", "Fe", "Fe", "Fe", "Fe", "B", "B", "B", "B", "B", "B", "B", "B", "B", "B", "B", "B"], "cartesian_positions_angstrom": [[-6.033, 4.284, -16.358], [-1.493, 1.379, -16.331], [-6.084, 1.379, -16.236], [-1.526, 4.282, -16.224], [-0.026, 5.771, -15.562], [-4.586, 2.906, -15.565], [-4.586, 5.665, -15.566], [-0.026, 2.794, -15.547], [-7.57, 1.37, -14.877], [-3.028, 4.287, -14.856], [-3.256, 1.388, -14.733], [-7.84, 4.283, -14.679], [-5.965, 4.287, -14.703], [-1.347, 1.371, -14.662], [-5.702, 1.385, -14.56], [-1.167, 4.283, -14.531], [-8.157, 2.74, -13.68], [-8.189, 0.003, -13.654], [-3.63, 5.662, -13.65], [-3.642, 2.934, -13.641], [-0.876, 2.764, -13.607], [-5.418, 5.661, -13.611], [-5.401, 2.933, -13.601], [-0.841, 5.799, -13.598], [-2.308, 1.38, -13.048], [-6.828, 1.385, -13.045], [-6.807, 4.289, -13.007], [-2.298, 4.296, -12.998], [-4.53, 4.416, -12.577], [-9.104, 1.465, -12.309], [-1.671, 1.404, -11.128], [-7.445, 1.404, -11.13], [-4.536, 4.34, -11.09], [-7.508, 4.257, -11.026], [-1.622, 4.26, -11.025], [-6.083, 2.821, -10.909], [-0.007, 3.242, -10.908], [-3.026, 2.828, -10.882], [-4.549, 1.683, -10.901], [-4.551, 0.096, -10.003], [-7.554, -0.021, -9.978], [-1.556, -0.015, -9.974], [-9.111, 0.029, -9.039], [-0.004, 2.923, -9.006], [-6.087, 2.907, -8.98], [-6.048, 0.015, -8.976], [-3.026, 2.908, -8.962], [-3.06, 0.019, -8.969], [-4.562, 2.908, -7.896], [-7.603, 2.916, -7.897], [-1.509, 2.917, -7.884], [-9.113, 5.748, -7.036], [-6.069, 5.726, -7.02], [-3.046, 5.725, -7.017], [-7.602, 4.53, -7.045], [-1.509, 4.533, -7.038], [-4.558, 4.503, -7.002], [-7.603, 1.337, -6.933], [-1.508, 1.336, -6.927], [-4.558, 1.332, -6.918], [-3.034, 0.151, -5.078], [0.002, 0.152, -5.08], [-6.081, 0.151, -5.079], [-3.038, 2.77, -4.931], [0.0, 2.77, -4.931], [-6.076, 2.77, -4.931], [-1.519, 1.561, -4.864], [-7.596, 1.561, -4.864], [-4.557, 1.561, -4.864], [-3.038, 4.38, -4.054], [0.0, 4.38, -4.054], [-6.076, 4.38, -4.054], [-1.519, 4.423, -3.02], [-7.596, 4.423, -3.02], [-4.557, 4.423, -3.02], [-1.519, 1.426, -2.931], [-7.596, 1.426, -2.931], [-4.557, 1.426, -2.931], [0.0, 1.469, -1.897], [-6.076, 1.469, -1.897], [-3.038, 1.469, -1.897], [-1.519, 4.288, -1.087], [-7.596, 4.288, -1.087], [-4.557, 4.288, -1.087], [0.0, 3.079, -1.02], [-6.076, 3.079, -1.02], [-3.038, 3.079, -1.02], [0.0, 5.69, -0.913], [-6.076, 5.69, -0.913], [-3.038, 5.69, -0.913], [-1.519, 4.504, 0.913], [-7.596, 4.504, 0.913], [-4.557, 4.504, 0.913], [-1.519, 1.308, 1.02], [-7.596, 1.308, 1.02], [-4.557, 1.308, 1.02], [0.0, 0.099, 1.087], [-6.076, 0.099, 1.087], [-3.038, 0.099, 1.087], [-1.519, 2.918, 1.897], [-7.596, 2.918, 1.897], [-4.557, 2.918, 1.897], [0.0, 2.961, 2.931], [-6.076, 2.961, 2.931], [-3.038, 2.961, 2.931], [0.0, 5.772, 3.02], [-6.076, 5.772, 3.02], [-3.038, 5.772, 3.02], [-7.596, 0.006, 4.054], [-4.557, 0.006, 4.054], [-1.519, 0.006, 4.054], [0.0, 2.826, 4.864], [-6.076, 2.826, 4.864], [-3.038, 2.826, 4.864], [-7.596, 1.616, 4.931], [-4.557, 1.616, 4.931], [-1.519, 1.616, 4.931], [-7.581, 4.24, 5.08], [-4.567, 4.241, 5.083], [-1.523, 4.24, 5.081], [-9.09, 3.047, 6.89], [-3.061, 3.043, 6.902], [-6.079, 3.031, 6.925], [-9.094, 5.635, 7.036], [-3.062, 5.634, 7.065], [-6.074, 5.65, 7.088], [-1.52, 4.447, 7.031], [-7.582, 4.433, 7.048], [-4.571, 4.427, 7.055], [-9.076, 1.462, 7.828], [-3.078, 1.462, 7.856], [-6.082, 1.468, 7.923], [-1.508, 1.536, 8.83], [-1.507, 4.285, 8.976], [-7.609, 1.504, 8.983], [-4.564, 1.533, 8.995], [-7.581, 4.286, 9.05], [-4.573, 4.269, 9.064], [-0.008, 4.328, 10.001], [-3.016, 4.33, 9.998], [-6.079, 4.339, 10.081], [-1.52, 1.34, 10.679], [-3.0, 0.174, 10.806], [-0.058, 0.136, 10.908], [-4.548, 1.278, 10.904], [-7.642, 1.266, 10.9], [-6.088, 0.133, 11.032], [-0.08, 2.764, 11.101], [-2.839, 2.806, 11.117], [-6.124, 2.769, 11.176], [-4.148, 1.571, 12.864], [-4.06, 4.562, 12.912], [-7.887, 1.649, 13.007], [-7.864, 4.379, 13.024], [-6.478, 3.072, 13.014], [-0.138, 3.123, 13.018], [-2.855, 3.148, 13.047], [-1.75, 0.437, 13.269], [-4.903, 4.44, 14.005], [-4.935, 1.573, 14.022], [-1.701, 1.447, 14.165], [-3.471, 0.14, 14.255], [-7.839, 0.934, 14.29], [-7.856, 5.048, 14.314], [-1.331, 3.087, 14.98], [-5.847, 0.082, 15.107], [-1.038, 5.664, 15.104], [-5.633, 3.009, 15.114], [-8.914, 1.528, 15.65], [-8.825, 4.358, 15.7], [-4.324, 4.523, 15.706], [-4.321, 1.464, 15.704], [-2.473, 1.412, 15.757], [-2.545, 4.518, 15.753], [-7.139, 1.578, 15.819], [-7.103, 4.382, 15.835], [-0.24, 2.953, 16.61], [-4.632, 2.976, 16.693], [-0.105, 0.047, 16.706], [-4.826, 0.089, 16.724], [-2.11, 2.979, 16.854], [-6.563, 2.967, 16.906], [-6.684, 0.073, 16.94], [-1.944, 0.042, 16.937], [-8.102, 4.356, 17.667], [-3.53, 4.495, 17.632], [-8.123, 1.568, 17.645], [-3.511, 1.462, 17.621], [-0.528, 2.966, 18.315], [-5.042, 2.97, 18.333], [-0.495, 0.059, 18.337], [-5.098, 0.068, 18.373], [-6.862, 2.963, 18.586], [-2.343, 2.982, 18.541], [-6.945, 0.066, 18.6], [-2.304, 0.064, 18.598], [-0.071, 4.405, 19.3], [-4.618, 4.426, 19.294], [-0.076, 1.526, 19.298], [-4.606, 1.515, 19.29], [-7.352, 4.409, 19.595], [-2.79, 4.421, 19.592], [-7.359, 1.524, 19.597], [-2.78, 1.523, 19.582], [-5.788, 2.965, 20.268], [-1.256, 2.971, 20.257], [-5.805, 0.071, 20.27], [-1.232, 0.062, 20.276], [-8.801, 4.418, 20.952], [-4.24, 4.422, 20.945], [-8.8, 1.52, 20.946], [-4.239, 1.518, 20.945], [-6.97, 4.419, 21.238], [-2.413, 4.422, 21.252], [-6.973, 1.52, 21.253], [-2.41, 1.517, 21.239], [-0.142, 2.965, 21.925], [-4.683, 2.972, 21.926], [-0.129, 0.068, 21.932], [-4.689, 0.064, 21.923], [-6.512, 2.977, 22.212], [-1.964, 2.96, 22.217], [-6.518, 0.056, 22.213], [-1.959, 0.072, 22.221], [-8.072, 4.419, 22.895], [-3.523, 4.423, 22.905], [-8.087, 1.52, 22.909], [-3.513, 1.516, 22.895], [-0.498, 2.954, 23.593], [-5.052, 2.981, 23.587], [-0.495, 0.077, 23.597], [-5.053, 0.055, 23.587], [-6.882, 2.993, 23.857], [-2.331, 2.952, 23.868], [-6.884, 0.044, 23.856], [-2.327, 0.083, 23.87], [-0.044, 4.419, 24.582], [-4.599, 4.423, 24.655], [-0.02, 1.517, 24.672], [-4.586, 1.518, 24.583]]}, "structure_relaxed_in_r2scan": {"lattice_angstrom": [[0.0, 5.808, 0.0], [-9.115, 0.0, 0.0], [-1.201, -2.701, 40.97]], "species": ["B", "B", "B", "B", "Fe", "Fe", "Fe", "Fe", "B", "B", "B", "B", "B", "B", "B", "B", "B", "B", "B", "B", "B", "B", "B", "B", "Fe", "Fe", "Fe", "Fe", "B", "Fe", "O", "O", "O", "O", "O", "Ga", "Ga", "Ga", "O", "Ga", "Ga", "Ga", "O", "O", "O", "O", "O", "O", "Ga", "Ga", "Ga", "Ga", "Ga", "Ga", "O", "O", "O", "O", "O", "O", "O", "O", "O", "O", "O", "O", "Ga", "Ga", "Ga", "Ga", "Ga", "Ga", "O", "O", "O", "O", "O", "O", "Ga", "Ga", "Ga", "Ga", "Ga", "Ga", "O", "O", "O", "O", "O", "O", "O", "O", "O", "O", "O", "O", "Ga", "Ga", "Ga", "Ga", "Ga", "Ga", "O", "O", "O", "O", "O", "O", "Ga", "Ga", "Ga", "Ga", "Ga", "Ga", "O", "O", "O", "O", "O", "O", "O", "O", "O", "O", "O", "O", "Ga", "Ga", "Ga", "Ga", "Ga", "Ga", "O", "O", "O", "O", "O", "O", "Ga", "Ga", "Ga", "Ga", "O", "O", "Ga", "Ga", "O", "O", "O", "O", "O", "O", "O", "O", "Ga", "Ga", "Ga", "O", "B", "B", "B", "Fe", "B", "B", "Fe", "Fe", "Fe", "Fe", "B", "B", "B", "B", "B", "B", "B", "B", "B", "B", "B", "B", "B", "B", "B", "B", "Fe", "Fe", "Fe", "Fe", "B", "B", "B", "B", "B", "B", "B", "B", "B", "B", "B", "B", "B", "B", "B", "B", "Fe", "Fe", "Fe", "Fe", "B", "B", "B", "B", "B", "B", "B", "B", "B", "B", "B", "B", "B", "B", "B", "B", "Fe", "Fe", "Fe", "Fe", "B", "B", "B", "B", "B", "B", "B", "B", "B", "B", "B", "B"], "cartesian_positions_angstrom": [[-6.053, 4.272, -16.3], [-1.504, 1.365, -16.286], [-6.099, 1.366, -16.204], [-1.54, 4.271, -16.222], [-0.028, 5.728, -15.581], [-4.587, 2.829, -15.563], [-4.584, 5.713, -15.546], [-0.027, 2.811, -15.565], [-7.574, 1.353, -14.865], [-3.051, 4.264, -14.833], [-3.168, 1.376, -14.731], [-7.746, 4.275, -14.734], [-5.872, 4.25, -14.65], [-1.262, 1.357, -14.617], [-5.687, 1.368, -14.506], [-1.172, 4.278, -14.534], [-8.129, 2.744, -13.725], [-8.161, -0.057, -13.676], [-3.602, 5.682, -13.628], [-3.636, 2.89, -13.579], [-0.825, 2.792, -13.601], [-5.376, 5.652, -13.563], [-5.334, 2.907, -13.539], [-0.78, 5.746, -13.583], [-2.25, 1.386, -13.027], [-6.838, 1.384, -13.038], [-6.815, 4.252, -13.016], [-2.262, 4.289, -13.005], [-4.427, 4.427, -12.564], [-9.068, 1.477, -12.321], [-1.703, 1.396, -11.079], [-7.398, 1.393, -11.099], [-4.5, 4.348, -11.062], [-7.505, 4.256, -10.972], [-1.646, 4.246, -10.962], [-6.077, 2.846, -10.928], [-0.012, 3.251, -10.93], [-3.027, 2.822, -10.875], [-4.555, 1.708, -10.798], [-4.552, 0.09, -9.984], [-7.557, -0.016, -9.956], [-1.561, -0.02, -9.947], [-9.115, 0.048, -8.983], [-0.005, 2.932, -8.959], [-6.091, 2.92, -8.936], [-6.048, 0.012, -8.931], [-3.022, 2.912, -8.907], [-3.064, 0.018, -8.917], [-4.565, 2.909, -7.89], [-7.605, 2.927, -7.889], [-1.505, 2.925, -7.868], [-9.113, 5.746, -7.027], [-6.068, 5.718, -7.014], [-3.048, 5.715, -7.007], [-7.604, 4.527, -6.974], [-1.508, 4.529, -6.964], [-4.56, 4.494, -6.939], [-7.602, 1.344, -6.883], [-1.509, 1.34, -6.874], [-4.561, 1.332, -6.869], [-3.037, 0.16, -5.033], [0.002, 0.162, -5.033], [-6.081, 0.159, -5.035], [-3.038, 2.77, -4.931], [0.0, 2.77, -4.931], [-6.076, 2.77, -4.931], [-1.519, 1.561, -4.864], [-7.596, 1.561, -4.864], [-4.557, 1.561, -4.864], [-3.038, 4.38, -4.054], [0.0, 4.38, -4.054], [-6.076, 4.38, -4.054], [-1.519, 4.423, -3.02], [-7.596, 4.423, -3.02], [-4.557, 4.423, -3.02], [-1.519, 1.426, -2.931], [-7.596, 1.426, -2.931], [-4.557, 1.426, -2.931], [0.0, 1.469, -1.897], [-6.076, 1.469, -1.897], [-3.038, 1.469, -1.897], [-1.519, 4.288, -1.087], [-7.596, 4.288, -1.087], [-4.557, 4.288, -1.087], [0.0, 3.079, -1.02], [-6.076, 3.079, -1.02], [-3.038, 3.079, -1.02], [0.0, 5.69, -0.913], [-6.076, 5.69, -0.913], [-3.038, 5.69, -0.913], [-1.519, 4.504, 0.913], [-7.596, 4.504, 0.913], [-4.557, 4.504, 0.913], [-1.519, 1.308, 1.02], [-7.596, 1.308, 1.02], [-4.557, 1.308, 1.02], [0.0, 0.099, 1.087], [-6.076, 0.099, 1.087], [-3.038, 0.099, 1.087], [-1.519, 2.918, 1.897], [-7.596, 2.918, 1.897], [-4.557, 2.918, 1.897], [0.0, 2.961, 2.931], [-6.076, 2.961, 2.931], [-3.038, 2.961, 2.931], [0.0, 5.772, 3.02], [-6.076, 5.772, 3.02], [-3.038, 5.772, 3.02], [-7.596, 0.006, 4.054], [-4.557, 0.006, 4.054], [-1.519, 0.006, 4.054], [0.0, 2.826, 4.864], [-6.076, 2.826, 4.864], [-3.038, 2.826, 4.864], [-7.596, 1.616, 4.931], [-4.557, 1.616, 4.931], [-1.519, 1.616, 4.931], [-7.593, 4.231, 5.038], [-4.562, 4.231, 5.042], [-1.522, 4.23, 5.041], [-9.099, 3.044, 6.861], [-3.05, 3.041, 6.867], [-6.082, 3.044, 6.867], [-9.104, 5.657, 6.978], [-3.053, 5.661, 6.991], [-6.077, 5.67, 7.003], [-1.523, 4.454, 7.021], [-7.588, 4.448, 7.035], [-4.564, 4.445, 7.042], [-9.104, 1.46, 7.863], [-3.05, 1.46, 7.886], [-6.089, 1.476, 7.891], [-1.508, 1.52, 8.876], [-1.517, 4.276, 8.924], [-7.603, 1.514, 8.94], [-4.575, 1.557, 8.929], [-7.575, 4.285, 8.978], [-4.576, 4.273, 8.98], [-0.007, 4.296, 9.943], [-3.03, 4.299, 9.963], [-6.072, 4.365, 10.023], [-1.538, 1.277, 10.826], [-3.053, 0.167, 10.662], [-0.02, 0.109, 10.797], [-4.536, 1.332, 10.872], [-7.641, 1.266, 10.897], [-6.075, 0.17, 10.927], [-0.065, 2.762, 11.036], [-2.892, 2.793, 11.056], [-6.094, 2.812, 11.095], [-4.233, 1.614, 12.818], [-4.008, 4.643, 12.764], [-7.809, 1.683, 12.898], [-7.828, 4.437, 12.91], [-6.447, 3.139, 12.953], [-0.112, 3.191, 12.942], [-2.844, 3.189, 13.063], [-1.672, 0.83, 12.845], [-4.836, 4.521, 13.856], [-5.064, 1.609, 13.986], [-1.48, 1.481, 14.024], [-3.48, 0.265, 14.079], [-7.754, 0.964, 14.197], [-7.836, 5.092, 14.223], [-1.263, 3.155, 14.889], [-5.822, 0.027, 15.023], [-0.996, 5.73, 15.052], [-5.58, 3.199, 15.026], [-8.852, 1.572, 15.538], [-8.778, 4.407, 15.599], [-4.239, 4.598, 15.606], [-4.307, 1.529, 15.586], [-2.45, 1.456, 15.599], [-2.508, 4.599, 15.646], [-7.022, 1.628, 15.689], [-7.078, 4.436, 15.738], [-0.176, 2.991, 16.518], [-4.626, 3.052, 16.607], [-0.059, 0.114, 16.612], [-4.788, 0.145, 16.634], [-2.072, 3.032, 16.728], [-6.548, 3.01, 16.776], [-6.648, 0.125, 16.817], [-1.943, 0.119, 16.813], [-8.049, 4.438, 17.568], [-3.482, 4.511, 17.562], [-8.071, 1.577, 17.553], [-3.488, 1.56, 17.532], [-0.443, 3.018, 18.212], [-4.984, 3.026, 18.257], [-0.441, 0.116, 18.247], [-4.994, 0.12, 18.286], [-6.81, 3.018, 18.455], [-2.274, 3.034, 18.418], [-6.86, 0.113, 18.48], [-2.262, 0.12, 18.467], [-0.017, 4.463, 19.196], [-4.563, 4.476, 19.209], [-0.002, 1.574, 19.2], [-4.544, 1.577, 19.205], [-7.272, 4.457, 19.466], [-2.709, 4.475, 19.459], [-7.273, 1.579, 19.461], [-2.696, 1.58, 19.441], [-5.749, 3.012, 20.184], [-1.202, 3.017, 20.156], [-5.758, 0.129, 20.177], [-1.191, 0.124, 20.175], [-8.785, 4.47, 20.856], [-4.232, 4.473, 20.867], [-8.789, 1.574, 20.859], [-4.237, 1.571, 20.872], [-6.937, 4.472, 21.12], [-2.38, 4.474, 21.122], [-6.935, 1.572, 21.13], [-2.382, 1.571, 21.114], [-0.105, 3.021, 21.833], [-4.66, 3.025, 21.852], [-0.098, 0.118, 21.839], [-4.661, 0.114, 21.849], [-6.51, 3.03, 22.107], [-1.951, 3.02, 22.092], [-6.511, 0.11, 22.1], [-1.951, 0.12, 22.096], [-8.022, 4.475, 22.777], [-3.471, 4.474, 22.788], [-8.031, 1.569, 22.784], [-3.47, 1.57, 22.779], [-0.432, 3.015, 23.499], [-4.986, 3.035, 23.522], [-0.428, 0.127, 23.506], [-4.984, 0.106, 23.517], [-6.834, 3.042, 23.77], [-2.283, 3.009, 23.755], [-6.833, 0.098, 23.765], [-2.28, 0.131, 23.758], [0.01, 4.47, 24.483], [-4.536, 4.476, 24.545], [0.013, 1.572, 24.525], [-4.554, 1.569, 24.501]]}}, {"contact_face": "(011)", "contact_strains_percent": [1.0, -3.9], "area_angstrom2": 52.9, "formula": "B79Fe26Ga48O72", "electron_barrier_eV": 0.33, "hole_barrier_eV": 3.86, "interface_energy_J_per_m2": 2.93, "rough_electron_barriers_at_the_semiconductors_upper_and_lower_faces_from_the_field_in_its_middle_eV": [0.24, 0.41], "k_mesh": [6, 4, 1], "largest_force_eV_per_angstrom": 0.097, "relaxation_settled": true, "thickest_mixed_layer_angstrom": 0.0, "contact_atoms": 105, "contact_atoms_over_3.6_angstrom_from_the_semiconductors": 71, "structure_from_the_learned_potential": {"lattice_angstrom": [[0.0, 5.808, 0.0], [-9.115, 0.0, 0.0], [3.103, 2.442, 38.245]], "species": ["Fe", "Fe", "Fe", "Fe", "B", "B", "B", "B", "B", "B", "B", "B", "B", "B", "B", "B", "B", "B", "B", "Fe", "Fe", "Fe", "Fe", "Fe", "O", "O", "O", "Ga", "Ga", "O", "O", "Ga", "O", "Ga", "Ga", "Ga", "O", "O", "O", "O", "O", "O", "Ga", "Ga", "Ga", "Ga", "Ga", "Ga", "O", "O", "O", "O", "O", "O", "O", "O", "O", "O", "O", "O", "Ga", "Ga", "Ga", "Ga", "Ga", "Ga", "O", "O", "O", "O", "O", "O", "Ga", "Ga", "Ga", "Ga", "Ga", "Ga", "O", "O", "O", "O", "O", "O", "O", "O", "O", "O", "O", "O", "Ga", "Ga", "Ga", "Ga", "Ga", "Ga", "O", "O", "O", "O", "O", "O", "Ga", "Ga", "Ga", "Ga", "Ga", "Ga", "O", "O", "O", "O", "O", "O", "O", "O", "O", "O", "O", "O", "Ga", "Ga", "Ga", "Ga", "Ga", "Ga", "O", "O", "O", "O", "O", "O", "Ga", "Ga", "Ga", "Ga", "O", "O", "O", "O", "Ga", "Ga", "O", "O", "Fe", "Fe", "Fe", "Fe", "Fe", "B", "B", "B", "B", "B", "B", "B", "B", "B", "B", "B", "B", "B", "B", "B", "B", "Fe", "Fe", "Fe", "Fe", "B", "B", "B", "B", "B", "B", "B", "B", "B", "B", "B", "B", "B", "B", "B", "B", "Fe", "Fe", "Fe", "Fe", "B", "B", "B", "B", "B", "B", "B", "B", "B", "B", "B", "B", "B", "B", "B", "B", "Fe", "Fe", "Fe", "Fe", "B", "B", "B", "B", "B", "B", "B", "B", "B", "B", "B", "B", "B", "B", "B", "B"], "cartesian_positions_angstrom": [[-8.411, 3.02, -15.217], [-6.125, 0.121, -15.355], [-3.825, 3.054, -15.184], [-1.551, 0.122, -15.088], [-5.135, 4.482, -14.442], [-0.367, 4.402, -14.364], [-6.838, 4.26, -14.409], [-0.228, 1.517, -14.293], [-2.575, 4.335, -14.322], [-5.055, 1.684, -14.33], [-7.508, 1.43, -14.252], [-3.13, 1.421, -14.19], [-4.797, 0.228, -13.563], [-7.199, 5.8, -13.475], [-5.746, 3.196, -13.535], [-9.048, 0.049, -13.411], [-0.594, 2.938, -13.366], [-3.018, -0.021, -13.282], [-2.538, 2.899, -13.265], [-8.039, 4.091, -12.944], [-4.028, 4.179, -12.904], [-1.549, 1.244, -12.882], [-1.472, 4.654, -12.796], [-6.14, 1.519, -12.649], [-7.538, 1.605, -11.046], [-4.635, 1.646, -11.027], [-7.591, 4.27, -10.985], [-3.053, 2.861, -10.921], [-9.099, 2.852, -10.91], [-4.57, 4.306, -10.971], [-1.507, 1.572, -10.93], [-6.064, 3.069, -10.771], [-1.499, 4.193, -10.878], [-7.59, 0.062, -10.024], [-4.567, 0.093, -10.021], [-1.516, -0.017, -9.944], [-9.086, 0.055, -8.988], [-6.081, 0.036, -8.998], [-3.061, 0.07, -8.994], [-3.058, 2.887, -8.981], [-9.09, 2.878, -8.972], [-6.08, 2.916, -8.9], [-1.519, 2.907, -7.925], [-4.54, 2.926, -7.857], [-7.611, 2.923, -7.849], [-6.078, 5.74, -7.032], [-9.115, 5.741, -7.028], [-3.04, 5.744, -7.032], [-1.52, 4.528, -7.073], [-4.553, 4.534, -6.998], [-7.601, 4.531, -6.992], [-1.52, 1.342, -6.922], [-4.557, 1.34, -6.903], [-7.596, 1.337, -6.898], [-3.029, 0.15, -5.074], [-0.01, 0.15, -5.072], [-6.074, 0.151, -5.07], [-3.038, 2.77, -4.931], [0.0, 2.77, -4.931], [-6.076, 2.77, -4.931], [-1.519, 1.561, -4.864], [-7.596, 1.561, -4.864], [-4.557, 1.561, -4.864], [-3.038, 4.38, -4.054], [0.0, 4.38, -4.054], [-6.076, 4.38, -4.054], [-1.519, 4.423, -3.02], [-7.596, 4.423, -3.02], [-4.557, 4.423, -3.02], [-1.519, 1.426, -2.931], [-7.596, 1.426, -2.931], [-4.557, 1.426, -2.931], [0.0, 1.469, -1.897], [-6.076, 1.469, -1.897], [-3.038, 1.469, -1.897], [-1.519, 4.288, -1.087], [-7.596, 4.288, -1.087], [-4.557, 4.288, -1.087], [0.0, 3.079, -1.02], [-6.076, 3.079, -1.02], [-3.038, 3.079, -1.02], [0.0, 5.69, -0.913], [-6.076, 5.69, -0.913], [-3.038, 5.69, -0.913], [-1.519, 4.504, 0.913], [-7.596, 4.504, 0.913], [-4.557, 4.504, 0.913], [-1.519, 1.308, 1.02], [-7.596, 1.308, 1.02], [-4.557, 1.308, 1.02], [0.0, 0.099, 1.087], [-6.076, 0.099, 1.087], [-3.038, 0.099, 1.087], [-1.519, 2.918, 1.897], [-7.596, 2.918, 1.897], [-4.557, 2.918, 1.897], [0.0, 2.961, 2.931], [-6.076, 2.961, 2.931], [-3.038, 2.961, 2.931], [0.0, 5.772, 3.02], [-6.076, 5.772, 3.02], [-3.038, 5.772, 3.02], [-7.596, 0.006, 4.054], [-4.557, 0.006, 4.054], [-1.519, 0.006, 4.054], [0.0, 2.826, 4.864], [-6.076, 2.826, 4.864], [-3.038, 2.826, 4.864], [-7.596, 1.616, 4.931], [-4.557, 1.616, 4.931], [-1.519, 1.616, 4.931], [-7.596, 4.236, 5.069], [-4.543, 4.238, 5.076], [-1.532, 4.238, 5.075], [-6.074, 3.05, 6.895], [-0.006, 3.047, 6.897], [-3.034, 3.04, 6.931], [-0.01, 5.661, 6.997], [-6.071, 5.66, 6.997], [-3.034, 5.666, 7.09], [-4.556, 4.453, 7.03], [-7.599, 4.456, 7.029], [-1.519, 4.449, 7.035], [-6.054, 1.466, 7.844], [-0.025, 1.463, 7.848], [-3.036, 1.48, 7.946], [-7.598, 1.478, 8.879], [-4.586, 1.505, 8.983], [-4.583, 4.315, 8.986], [-7.601, 4.344, 8.991], [-1.485, 4.31, 9.003], [-1.489, 1.505, 9.0], [-3.039, 4.389, 9.942], [-6.086, 4.321, 10.011], [-9.1, 4.31, 10.037], [-7.593, 1.334, 10.739], [-3.051, 0.176, 10.876], [-3.056, 2.798, 10.93], [-6.094, 0.112, 10.956], [-9.08, 0.102, 10.984], [-4.583, 1.517, 10.933], [-1.502, 1.522, 10.945], [-6.161, 2.779, 11.03], [-9.02, 2.77, 11.074], [-7.574, 2.901, 12.623], [-3.083, 5.455, 12.769], [-5.487, 0.138, 12.878], [-3.014, 3.086, 12.879], [-0.598, 0.145, 12.893], [-2.037, 1.436, 13.247], [-1.567, 4.346, 13.266], [-3.948, 1.384, 13.345], [-6.54, 4.43, 13.411], [-6.548, 1.567, 13.46], [-4.673, 4.206, 13.482], [-8.925, 4.176, 13.575], [-8.255, 1.257, 13.648], [-1.481, 2.933, 14.224], [-6.071, 3.054, 14.254], [-6.893, 0.127, 14.318], [-2.039, 5.816, 14.327], [-4.264, 2.8, 14.335], [-8.739, 2.765, 14.374], [-4.159, 5.707, 14.364], [-8.617, 5.653, 14.458], [-3.004, 4.218, 15.12], [-5.303, 1.319, 15.138], [-0.739, 1.304, 15.155], [-7.569, 4.258, 15.328], [-1.885, 2.835, 16.007], [-6.444, 2.845, 16.043], [-1.855, 5.73, 16.053], [-6.402, 5.764, 16.066], [-0.021, 5.476, 16.216], [-4.557, 5.485, 16.147], [-8.288, 2.579, 16.183], [-3.745, 2.57, 16.137], [-2.317, 1.456, 16.848], [-6.868, 1.463, 16.882], [-1.437, 4.347, 16.875], [-5.986, 4.361, 16.872], [-8.72, 4.08, 17.038], [-4.148, 4.085, 16.971], [-8.714, 1.192, 17.003], [-4.154, 1.19, 16.985], [-0.748, 2.7, 17.805], [-5.284, 2.706, 17.8], [-7.568, 5.615, 17.82], [-3.017, 5.607, 17.786], [-1.874, 4.239, 18.641], [-6.426, 4.234, 18.651], [-1.882, 1.326, 18.633], [-6.431, 1.339, 18.657], [-0.031, 1.064, 18.784], [-4.584, 1.063, 18.765], [-8.279, 3.968, 18.798], [-3.723, 3.967, 18.763], [-2.305, 2.851, 19.455], [-6.863, 2.851, 19.488], [-1.438, 5.753, 19.468], [-6.008, 5.756, 19.482], [-8.706, 5.491, 19.622], [-4.162, 5.481, 19.588], [-8.706, 2.578, 19.614], [-4.16, 2.586, 19.596], [-0.714, 4.118, 20.454], [-5.303, 4.113, 20.45], [-7.569, 1.204, 20.467], [-3.015, 1.212, 20.434], [-1.873, 5.628, 21.242], [-6.445, 5.614, 21.271], [-1.855, 2.737, 21.217], [-6.442, 2.725, 21.284], [-0.026, 2.465, 21.379], [-4.604, 2.465, 21.369], [-8.279, 5.349, 21.415], [-3.717, 5.358, 21.348], [-2.288, 4.248, 22.071], [-6.846, 4.225, 22.129], [-1.451, 1.336, 22.044], [-6.039, 1.326, 22.095], [-8.731, 1.082, 22.2], [-4.206, 1.051, 22.158], [-8.686, 3.958, 22.268], [-4.126, 3.982, 22.203]]}, "structure_relaxed_in_r2scan": {"lattice_angstrom": [[0.0, 5.808, 0.0], [-9.115, 0.0, 0.0], [3.082, 2.586, 38.341]], "species": ["Fe", "Fe", "Fe", "Fe", "B", "B", "B", "B", "B", "B", "B", "B", "B", "B", "B", "B", "B", "B", "B", "Fe", "Fe", "Fe", "Fe", "Fe", "O", "O", "O", "Ga", "Ga", "O", "O", "Ga", "O", "Ga", "Ga", "Ga", "O", "O", "O", "O", "O", "O", "Ga", "Ga", "Ga", "Ga", "Ga", "Ga", "O", "O", "O", "O", "O", "O", "O", "O", "O", "O", "O", "O", "Ga", "Ga", "Ga", "Ga", "Ga", "Ga", "O", "O", "O", "O", "O", "O", "Ga", "Ga", "Ga", "Ga", "Ga", "Ga", "O", "O", "O", "O", "O", "O", "O", "O", "O", "O", "O", "O", "Ga", "Ga", "Ga", "Ga", "Ga", "Ga", "O", "O", "O", "O", "O", "O", "Ga", "Ga", "Ga", "Ga", "Ga", "Ga", "O", "O", "O", "O", "O", "O", "O", "O", "O", "O", "O", "O", "Ga", "Ga", "Ga", "Ga", "Ga", "Ga", "O", "O", "O", "O", "O", "O", "Ga", "Ga", "Ga", "Ga", "O", "O", "O", "O", "Ga", "Ga", "O", "O", "Fe", "Fe", "Fe", "Fe", "Fe", "B", "B", "B", "B", "B", "B", "B", "B", "B", "B", "B", "B", "B", "B", "B", "B", "Fe", "Fe", "Fe", "Fe", "B", "B", "B", "B", "B", "B", "B", "B", "B", "B", "B", "B", "B", "B", "B", "B", "Fe", "Fe", "Fe", "Fe", "B", "B", "B", "B", "B", "B", "B", "B", "B", "B", "B", "B", "B", "B", "B", "B", "Fe", "Fe", "Fe", "Fe", "B", "B", "B", "B", "B", "B", "B", "B", "B", "B", "B", "B", "B", "B", "B", "B"], "cartesian_positions_angstrom": [[-8.407, 2.977, -15.256], [-6.128, 0.064, -15.366], [-3.809, 3.006, -15.23], [-1.582, 0.095, -15.146], [-5.149, 4.396, -14.458], [-0.329, 4.39, -14.364], [-6.839, 4.194, -14.411], [-0.24, 1.496, -14.318], [-2.615, 4.342, -14.315], [-4.997, 1.624, -14.294], [-7.602, 1.297, -14.254], [-3.057, 1.475, -14.196], [-5.029, 0.11, -13.482], [-7.025, 5.709, -13.438], [-5.771, 3.183, -13.472], [-8.899, 0.081, -13.45], [-0.595, 2.92, -13.316], [-3.154, 0.018, -13.334], [-2.49, 2.909, -13.23], [-8.056, 4.072, -12.927], [-4.014, 4.18, -12.918], [-1.543, 1.205, -12.902], [-1.449, 4.725, -12.854], [-6.241, 1.524, -12.673], [-7.542, 1.59, -10.968], [-4.626, 1.658, -10.935], [-7.6, 4.263, -10.912], [-3.068, 2.878, -10.921], [-9.087, 2.853, -10.926], [-4.564, 4.311, -10.919], [-1.517, 1.57, -10.912], [-6.058, 3.076, -10.803], [-1.5, 4.209, -10.892], [-7.594, 0.052, -9.976], [-4.571, 0.099, -9.985], [-1.52, -0.018, -9.945], [-9.106, 0.046, -8.942], [-6.082, 0.044, -8.937], [-3.052, 0.059, -8.951], [-3.038, 2.899, -8.934], [-9.098, 2.878, -8.936], [-6.075, 2.942, -8.879], [-1.511, 2.916, -7.904], [-4.538, 2.935, -7.863], [-7.605, 2.93, -7.857], [-6.071, 5.736, -7.018], [-9.112, 5.737, -7.018], [-3.034, 5.739, -7.024], [-1.515, 4.522, -6.991], [-4.548, 4.53, -6.949], [-7.596, 4.528, -6.947], [-1.514, 1.343, -6.878], [-4.548, 1.349, -6.871], [-7.594, 1.343, -6.866], [-3.032, 0.16, -5.031], [-0.007, 0.159, -5.031], [-6.077, 0.16, -5.028], [-3.038, 2.77, -4.931], [0.0, 2.77, -4.931], [-6.076, 2.77, -4.931], [-1.519, 1.561, -4.864], [-7.596, 1.561, -4.864], [-4.557, 1.561, -4.864], [-3.038, 4.38, -4.054], [0.0, 4.38, -4.054], [-6.076, 4.38, -4.054], [-1.519, 4.423, -3.02], [-7.596, 4.423, -3.02], [-4.557, 4.423, -3.02], [-1.519, 1.426, -2.931], [-7.596, 1.426, -2.931], [-4.557, 1.426, -2.931], [0.0, 1.469, -1.897], [-6.076, 1.469, -1.897], [-3.038, 1.469, -1.897], [-1.519, 4.288, -1.087], [-7.596, 4.288, -1.087], [-4.557, 4.288, -1.087], [0.0, 3.079, -1.02], [-6.076, 3.079, -1.02], [-3.038, 3.079, -1.02], [0.0, 5.69, -0.913], [-6.076, 5.69, -0.913], [-3.038, 5.69, -0.913], [-1.519, 4.504, 0.913], [-7.596, 4.504, 0.913], [-4.557, 4.504, 0.913], [-1.519, 1.308, 1.02], [-7.596, 1.308, 1.02], [-4.557, 1.308, 1.02], [0.0, 0.099, 1.087], [-6.076, 0.099, 1.087], [-3.038, 0.099, 1.087], [-1.519, 2.918, 1.897], [-7.596, 2.918, 1.897], [-4.557, 2.918, 1.897], [0.0, 2.961, 2.931], [-6.076, 2.961, 2.931], [-3.038, 2.961, 2.931], [0.0, 5.772, 3.02], [-6.076, 5.772, 3.02], [-3.038, 5.772, 3.02], [-7.596, 0.006, 4.054], [-4.557, 0.006, 4.054], [-1.519, 0.006, 4.054], [0.0, 2.826, 4.864], [-6.076, 2.826, 4.864], [-3.038, 2.826, 4.864], [-7.596, 1.616, 4.931], [-4.557, 1.616, 4.931], [-1.519, 1.616, 4.931], [-7.596, 4.226, 5.032], [-4.546, 4.227, 5.035], [-1.528, 4.227, 5.036], [-6.067, 3.045, 6.866], [-0.005, 3.042, 6.867], [-3.034, 3.038, 6.888], [-0.006, 5.661, 6.953], [-6.068, 5.662, 6.952], [-3.031, 5.67, 7.009], [-4.551, 4.456, 7.022], [-7.594, 4.459, 7.018], [-1.518, 4.45, 7.027], [-6.052, 1.457, 7.848], [-0.02, 1.454, 7.851], [-3.033, 1.466, 7.922], [-7.594, 1.453, 8.857], [-4.57, 1.487, 8.942], [-4.57, 4.32, 8.947], [-7.597, 4.338, 8.935], [-1.5, 4.314, 8.96], [-1.5, 1.492, 8.952], [-3.039, 4.359, 9.946], [-6.085, 4.318, 9.977], [-9.099, 4.311, 9.993], [-7.594, 1.323, 10.761], [-3.044, 0.137, 10.882], [-3.045, 2.771, 10.918], [-6.1, 0.101, 10.916], [-9.085, 0.102, 10.919], [-4.592, 1.485, 10.936], [-1.481, 1.49, 10.948], [-6.135, 2.767, 10.95], [-9.034, 2.77, 10.989], [-7.564, 2.896, 12.601], [-3.048, 5.34, 12.793], [-5.425, 0.128, 12.916], [-3.012, 3.14, 12.901], [-0.614, 0.135, 12.913], [-2.076, 1.433, 13.246], [-1.309, 4.246, 13.364], [-3.941, 1.406, 13.32], [-6.642, 4.482, 13.367], [-6.546, 1.571, 13.438], [-4.779, 4.197, 13.476], [-8.556, 4.39, 13.418], [-8.259, 1.338, 13.577], [-1.612, 2.87, 14.278], [-6.093, 3.077, 14.242], [-6.854, 0.176, 14.345], [-2.002, 5.797, 14.332], [-4.29, 2.835, 14.345], [-8.891, 2.921, 14.262], [-4.13, 5.722, 14.381], [-8.593, 5.773, 14.472], [-3.001, 4.242, 15.186], [-5.296, 1.35, 15.186], [-0.747, 1.353, 15.198], [-7.577, 4.31, 15.312], [-1.911, 2.859, 16.054], [-6.472, 2.893, 16.035], [-1.856, 5.776, 16.075], [-6.41, 5.805, 16.095], [0.005, 5.554, 16.224], [-4.531, 5.54, 16.164], [-8.346, 2.648, 16.141], [-3.796, 2.63, 16.153], [-2.299, 1.488, 16.906], [-6.849, 1.511, 16.904], [-1.494, 4.388, 16.907], [-6.028, 4.4, 16.902], [-8.727, 4.149, 17.04], [-4.159, 4.146, 16.997], [-8.722, 1.273, 17.015], [-4.17, 1.248, 17.01], [-0.761, 2.776, 17.863], [-5.297, 2.771, 17.856], [-7.592, 5.686, 17.872], [-3.038, 5.671, 17.848], [-1.895, 4.296, 18.691], [-6.446, 4.297, 18.694], [-1.891, 1.389, 18.691], [-6.446, 1.403, 18.699], [-0.026, 1.144, 18.823], [-4.588, 1.127, 18.815], [-8.317, 4.042, 18.825], [-3.748, 4.031, 18.812], [-2.308, 2.913, 19.522], [-6.867, 2.918, 19.547], [-1.473, 5.814, 19.53], [-6.047, 5.82, 19.536], [-8.73, 5.566, 19.664], [-4.175, 5.543, 19.653], [-8.72, 2.66, 19.669], [-4.185, 2.652, 19.649], [-0.729, 4.186, 20.489], [-5.346, 4.172, 20.482], [-7.589, 1.274, 20.491], [-3.026, 1.276, 20.473], [-1.896, 5.69, 21.326], [-6.477, 5.684, 21.341], [-1.875, 2.808, 21.304], [-6.462, 2.789, 21.36], [-0.004, 2.562, 21.454], [-4.595, 2.554, 21.433], [-8.338, 5.452, 21.462], [-3.77, 5.442, 21.426], [-2.272, 4.32, 22.195], [-6.83, 4.297, 22.213], [-1.5, 1.405, 22.135], [-6.09, 1.398, 22.184], [-8.749, 1.176, 22.286], [-4.221, 1.137, 22.238], [-8.707, 4.07, 22.339], [-4.147, 4.061, 22.306]]}}, {"contact_face": "(011)", "contact_strains_percent": [1.0, -3.9], "area_angstrom2": 52.9, "formula": "B78Fe26Ga48O72", "electron_barrier_eV": 0.38, "hole_barrier_eV": 3.8, "interface_energy_J_per_m2": 2.91, "k_mesh": [6, 4, 1], "largest_force_eV_per_angstrom": 0.091, "relaxation_settled": true, "thickest_mixed_layer_angstrom": 0.0, "contact_atoms": 104, "contact_atoms_over_3.6_angstrom_from_the_semiconductors": 68, "structure_from_the_learned_potential": {"lattice_angstrom": [[0.0, 5.808, 0.0], [-9.115, 0.0, 0.0], [4.468, 0.455, 38.237]], "species": ["Fe", "Fe", "Fe", "Fe", "B", "B", "B", "B", "B", "B", "B", "B", "B", "B", "B", "B", "B", "B", "B", "Fe", "Fe", "Fe", "Fe", "Fe", "O", "O", "O", "O", "Ga", "Ga", "O", "O", "Ga", "Ga", "Ga", "Ga", "O", "O", "O", "O", "O", "O", "Ga", "Ga", "Ga", "Ga", "Ga", "Ga", "O", "O", "O", "O", "O", "O", "O", "O", "O", "O", "O", "O", "Ga", "Ga", "Ga", "Ga", "Ga", "Ga", "O", "O", "O", "O", "O", "O", "Ga", "Ga", "Ga", "Ga", "Ga", "Ga", "O", "O", "O", "O", "O", "O", "O", "O", "O", "O", "O", "O", "Ga", "Ga", "Ga", "Ga", "Ga", "Ga", "O", "O", "O", "O", "O", "O", "Ga", "Ga", "Ga", "Ga", "Ga", "Ga", "O", "O", "O", "O", "O", "O", "O", "O", "O", "O", "O", "O", "Ga", "Ga", "Ga", "Ga", "Ga", "Ga", "O", "O", "O", "O", "O", "O", "Ga", "Ga", "Ga", "Ga", "O", "O", "Ga", "Ga", "O", "O", "O", "O", "Fe", "Fe", "Fe", "Fe", "Fe", "B", "B", "B", "B", "B", "B", "B", "B", "B", "B", "B", "B", "B", "B", "B", "Fe", "Fe", "Fe", "Fe", "B", "B", "B", "B", "B", "B", "B", "B", "B", "B", "B", "B", "B", "B", "B", "B", "Fe", "Fe", "Fe", "Fe", "B", "B", "B", "B", "B", "B", "B", "B", "B", "B", "B", "B", "B", "B", "B", "B", "Fe", "Fe", "Fe", "Fe", "B", "B", "B", "B", "B", "B", "B", "B", "B", "B", "B", "B", "B", "B", "B", "B"], "cartesian_positions_angstrom": [[-6.025, 5.714, -15.354], [-3.729, 2.819, -15.222], [-8.322, 2.784, -15.193], [-1.479, 5.715, -15.093], [-7.014, 1.355, -14.446], [-2.665, 1.43, -14.368], [-5.309, 1.574, -14.412], [-2.804, 4.321, -14.294], [-0.457, 1.505, -14.326], [-7.093, 4.145, -14.326], [-4.638, 4.403, -14.253], [-9.017, 4.414, -14.191], [-7.365, 5.606, -13.572], [-6.385, 2.634, -13.528], [-4.941, 0.035, -13.48], [-3.102, 5.788, -13.411], [-2.442, 2.896, -13.37], [-0.016, 0.052, -13.29], [-0.499, 2.936, -13.266], [-4.113, 1.752, -12.948], [-8.116, 1.663, -12.91], [-1.488, 4.591, -12.879], [-1.563, 1.177, -12.805], [-6.006, 4.32, -12.649], [-4.606, 4.244, -11.028], [-7.521, 4.202, -11.013], [-4.557, 1.58, -10.997], [-7.584, 1.54, -10.986], [-9.104, 2.981, -10.919], [-3.055, 2.991, -10.905], [-1.529, 4.277, -10.919], [-1.538, 1.655, -10.897], [-6.091, 2.773, -10.775], [-4.557, -0.014, -10.02], [-7.582, 5.76, -10.017], [-1.518, 0.061, -9.946], [-6.068, 0.055, -8.998], [-9.088, 0.038, -8.993], [-3.061, 0.051, -8.986], [-9.1, 2.914, -8.979], [-3.06, 2.927, -8.968], [-6.073, 2.881, -8.901], [-1.519, 2.925, -7.915], [-7.613, 2.913, -7.861], [-4.542, 2.918, -7.85], [-6.076, 5.738, -7.033], [-9.113, 5.74, -7.03], [-3.039, 5.741, -7.027], [-1.518, 4.531, -7.038], [-7.595, 4.528, -7.012], [-4.556, 4.53, -6.999], [-1.517, 1.347, -6.931], [-7.6, 1.334, -6.9], [-4.552, 1.335, -6.896], [-3.028, 0.151, -5.071], [-0.008, 0.15, -5.073], [-6.078, 0.151, -5.07], [-3.038, 2.77, -4.931], [0.0, 2.77, -4.931], [-6.076, 2.77, -4.931], [-1.519, 1.561, -4.864], [-7.596, 1.561, -4.864], [-4.557, 1.561, -4.864], [-3.038, 4.38, -4.054], [0.0, 4.38, -4.054], [-6.076, 4.38, -4.054], [-1.519, 4.423, -3.02], [-7.596, 4.423, -3.02], [-4.557, 4.423, -3.02], [-1.519, 1.426, -2.931], [-7.596, 1.426, -2.931], [-4.557, 1.426, -2.931], [0.0, 1.469, -1.897], [-6.076, 1.469, -1.897], [-3.038, 1.469, -1.897], [-1.519, 4.288, -1.087], [-7.596, 4.288, -1.087], [-4.557, 4.288, -1.087], [0.0, 3.079, -1.02], [-6.076, 3.079, -1.02], [-3.038, 3.079, -1.02], [0.0, 5.69, -0.913], [-6.076, 5.69, -0.913], [-3.038, 5.69, -0.913], [-1.519, 4.504, 0.913], [-7.596, 4.504, 0.913], [-4.557, 4.504, 0.913], [-1.519, 1.308, 1.02], [-7.596, 1.308, 1.02], [-4.557, 1.308, 1.02], [0.0, 0.099, 1.087], [-6.076, 0.099, 1.087], [-3.038, 0.099, 1.087], [-1.519, 2.918, 1.897], [-7.596, 2.918, 1.897], [-4.557, 2.918, 1.897], [0.0, 2.961, 2.931], [-6.076, 2.961, 2.931], [-3.038, 2.961, 2.931], [0.0, 5.772, 3.02], [-6.076, 5.772, 3.02], [-3.038, 5.772, 3.02], [-7.596, 0.006, 4.054], [-4.557, 0.006, 4.054], [-1.519, 0.006, 4.054], [0.0, 2.826, 4.864], [-6.076, 2.826, 4.864], [-3.038, 2.826, 4.864], [-7.596, 1.616, 4.931], [-4.557, 1.616, 4.931], [-1.519, 1.616, 4.931], [-7.586, 4.236, 5.073], [-4.567, 4.235, 5.071], [-1.518, 4.236, 5.07], [-3.042, 3.051, 6.897], [-9.11, 3.053, 6.9], [-6.078, 3.039, 6.932], [-3.04, 5.664, 7.003], [-9.116, 5.667, 7.014], [-6.077, 5.663, 7.041], [-4.558, 4.454, 7.026], [-7.598, 4.456, 7.03], [-1.521, 4.458, 7.032], [-3.053, 1.47, 7.853], [-9.096, 1.475, 7.861], [-6.073, 1.463, 7.917], [-1.521, 1.504, 8.903], [-4.535, 1.459, 8.973], [-4.534, 4.334, 8.985], [-7.61, 1.472, 8.978], [-7.62, 4.348, 8.992], [-1.525, 4.33, 8.997], [-6.075, 4.325, 9.948], [-0.011, 4.438, 10.016], [-3.037, 4.402, 10.018], [-1.506, 1.617, 10.776], [-6.058, 2.729, 10.891], [-6.065, 0.111, 10.919], [-7.609, 1.406, 10.917], [-4.542, 1.392, 10.913], [-0.012, 2.848, 10.984], [-3.036, 2.81, 10.999], [-0.071, 0.187, 11.011], [-2.987, 0.139, 11.03], [-1.59, 0.063, 12.639], [-6.029, 3.204, 12.799], [-6.112, 5.6, 12.874], [-8.582, 2.723, 12.903], [-3.485, 2.626, 12.944], [-7.1, 1.442, 13.259], [-7.578, 4.331, 13.275], [-5.154, 1.483, 13.362], [-4.478, 4.409, 13.409], [-2.626, 4.33, 13.467], [-1.176, 1.725, 13.546], [-0.252, 4.574, 13.554], [-7.692, 5.775, 14.183], [-2.975, 5.764, 14.236], [-7.136, 2.88, 14.32], [-0.497, 0.218, 14.327], [-4.799, 0.062, 14.291], [-2.278, 2.794, 14.404], [-4.924, 2.951, 14.361], [-0.577, 3.024, 14.438], [-6.116, 4.475, 15.08], [-8.386, 1.596, 15.181], [-3.859, 1.559, 15.218], [-1.573, 4.466, 15.353], [-2.756, 2.958, 16.079], [-7.278, 2.991, 16.043], [-2.678, 0.079, 16.03], [-7.235, 0.058, 15.973], [-4.588, 3.238, 16.145], [0.002, 3.248, 16.196], [-5.4, 0.329, 16.114], [-0.843, 0.349, 16.166], [-2.266, 1.458, 16.885], [-6.829, 1.45, 16.833], [-3.162, 4.372, 16.865], [-7.691, 4.374, 16.866], [-5.001, 1.72, 16.97], [-0.421, 1.729, 16.994], [-4.999, 4.633, 16.96], [-0.401, 4.648, 17.022], [-6.123, 3.116, 17.779], [-1.565, 3.122, 17.802], [-3.856, 0.217, 17.778], [-8.374, 0.223, 17.783], [-2.717, 1.585, 18.636], [-7.249, 1.591, 18.632], [-2.722, 4.494, 18.637], [-7.251, 4.493, 18.637], [-4.562, 1.86, 18.763], [0.019, 1.858, 18.767], [-5.412, 4.761, 18.76], [-0.858, 4.766, 18.777], [-2.271, 5.875, 19.452], [-6.831, 5.881, 19.469], [-3.149, 2.976, 19.461], [-7.682, 2.975, 19.465], [-4.989, 0.339, 19.592], [-0.406, 0.339, 19.59], [-4.994, 3.242, 19.597], [-0.41, 3.247, 19.592], [-6.12, 1.717, 20.445], [-1.564, 1.711, 20.42], [-3.862, 4.61, 20.443], [-8.381, 4.617, 20.446], [-2.725, 0.183, 21.208], [-7.246, 0.2, 21.27], [-2.705, 3.101, 21.234], [-7.239, 3.114, 21.259], [-4.552, 0.46, 21.365], [0.031, 0.46, 21.362], [-5.413, 3.384, 21.398], [-0.862, 3.372, 21.343], [-2.289, 4.482, 22.063], [-6.846, 4.506, 22.116], [-3.129, 1.585, 22.032], [-7.652, 1.597, 22.082], [-5.006, 4.774, 22.254], [-0.45, 4.75, 22.194], [-4.964, 1.842, 22.186], [-0.371, 1.873, 22.149]]}, "structure_relaxed_in_r2scan": {"lattice_angstrom": [[0.0, 5.808, 0.0], [-9.115, 0.0, 0.0], [4.463, 0.276, 38.345]], "species": ["Fe", "Fe", "Fe", "Fe", "B", "B", "B", "B", "B", "B", "B", "B", "B", "B", "B", "B", "B", "B", "B", "Fe", "Fe", "Fe", "Fe", "Fe", "O", "O", "O", "O", "Ga", "Ga", "O", "O", "Ga", "Ga", "Ga", "Ga", "O", "O", "O", "O", "O", "O", "Ga", "Ga", "Ga", "Ga", "Ga", "Ga", "O", "O", "O", "O", "O", "O", "O", "O", "O", "O", "O", "O", "Ga", "Ga", "Ga", "Ga", "Ga", "Ga", "O", "O", "O", "O", "O", "O", "Ga", "Ga", "Ga", "Ga", "Ga", "Ga", "O", "O", "O", "O", "O", "O", "O", "O", "O", "O", "O", "O", "Ga", "Ga", "Ga", "Ga", "Ga", "Ga", "O", "O", "O", "O", "O", "O", "Ga", "Ga", "Ga", "Ga", "Ga", "Ga", "O", "O", "O", "O", "O", "O", "O", "O", "O", "O", "O", "O", "Ga", "Ga", "Ga", "Ga", "Ga", "Ga", "O", "O", "O", "O", "O", "O", "Ga", "Ga", "Ga", "Ga", "O", "O", "Ga", "Ga", "O", "O", "O", "O", "Fe", "Fe", "Fe", "Fe", "Fe", "B", "B", "B", "B", "B", "B", "B", "B", "B", "B", "B", "B", "B", "B", "B", "Fe", "Fe", "Fe", "Fe", "B", "B", "B", "B", "B", "B", "B", "B", "B", "B", "B", "B", "B", "B", "B", "B", "Fe", "Fe", "Fe", "Fe", "B", "B", "B", "B", "B", "B", "B", "B", "B", "B", "B", "B", "B", "B", "B", "B", "Fe", "Fe", "Fe", "Fe", "B", "B", "B", "B", "B", "B", "B", "B", "B", "B", "B", "B", "B", "B", "B", "B"], "cartesian_positions_angstrom": [[-6.021, 5.787, -15.366], [-3.742, 2.88, -15.262], [-8.341, 2.846, -15.234], [-1.456, 5.762, -15.147], [-7.003, 1.453, -14.46], [-2.704, 1.468, -14.372], [-5.312, 1.659, -14.415], [-2.794, 4.361, -14.324], [-0.422, 1.514, -14.324], [-7.149, 4.226, -14.298], [-4.552, 4.552, -14.258], [-9.091, 4.382, -14.203], [-7.133, 5.74, -13.491], [-6.381, 2.671, -13.478], [-5.116, 0.143, -13.444], [-3.243, 5.779, -13.458], [-2.438, 2.936, -13.324], [0.113, 0.031, -13.341], [-0.543, 2.948, -13.238], [-4.095, 1.786, -12.935], [-8.138, 1.675, -12.922], [-1.492, 4.649, -12.903], [-1.586, 1.134, -12.858], [-5.91, 4.329, -12.675], [-4.609, 4.267, -10.96], [-7.533, 4.193, -10.916], [-4.548, 1.594, -10.932], [-7.597, 1.544, -10.934], [-9.088, 2.975, -10.921], [-3.066, 3.001, -10.926], [-1.525, 4.289, -10.906], [-1.54, 1.65, -10.909], [-6.097, 2.774, -10.812], [-4.558, 0.006, -9.98], [-7.585, 5.765, -9.986], [-1.52, 0.074, -9.95], [-6.072, 0.054, -8.944], [-9.104, 0.041, -8.953], [-3.047, 0.058, -8.943], [-9.114, 2.918, -8.938], [-3.051, 2.944, -8.94], [-6.074, 2.875, -8.886], [-1.524, 2.934, -7.902], [-7.61, 2.919, -7.871], [-4.546, 2.925, -7.863], [-6.078, 5.736, -7.023], [-9.114, 5.739, -7.025], [-3.039, 5.74, -7.019], [-1.519, 4.529, -6.977], [-7.597, 4.523, -6.969], [-4.557, 4.526, -6.958], [-1.521, 1.354, -6.884], [-7.602, 1.342, -6.866], [-4.552, 1.344, -6.863], [-3.033, 0.16, -5.033], [-0.004, 0.159, -5.035], [-6.077, 0.159, -5.034], [-3.038, 2.77, -4.931], [0.0, 2.77, -4.931], [-6.076, 2.77, -4.931], [-1.519, 1.561, -4.864], [-7.596, 1.561, -4.864], [-4.557, 1.561, -4.864], [-3.038, 4.38, -4.054], [0.0, 4.38, -4.054], [-6.076, 4.38, -4.054], [-1.519, 4.423, -3.02], [-7.596, 4.423, -3.02], [-4.557, 4.423, -3.02], [-1.519, 1.426, -2.931], [-7.596, 1.426, -2.931], [-4.557, 1.426, -2.931], [0.0, 1.469, -1.897], [-6.076, 1.469, -1.897], [-3.038, 1.469, -1.897], [-1.519, 4.288, -1.087], [-7.596, 4.288, -1.087], [-4.557, 4.288, -1.087], [0.0, 3.079, -1.02], [-6.076, 3.079, -1.02], [-3.038, 3.079, -1.02], [0.0, 5.69, -0.913], [-6.076, 5.69, -0.913], [-3.038, 5.69, -0.913], [-1.519, 4.504, 0.913], [-7.596, 4.504, 0.913], [-4.557, 4.504, 0.913], [-1.519, 1.308, 1.02], [-7.596, 1.308, 1.02], [-4.557, 1.308, 1.02], [0.0, 0.099, 1.087], [-6.076, 0.099, 1.087], [-3.038, 0.099, 1.087], [-1.519, 2.918, 1.897], [-7.596, 2.918, 1.897], [-4.557, 2.918, 1.897], [0.0, 2.961, 2.931], [-6.076, 2.961, 2.931], [-3.038, 2.961, 2.931], [0.0, 5.772, 3.02], [-6.076, 5.772, 3.02], [-3.038, 5.772, 3.02], [-7.596, 0.006, 4.054], [-4.557, 0.006, 4.054], [-1.519, 0.006, 4.054], [0.0, 2.826, 4.864], [-6.076, 2.826, 4.864], [-3.038, 2.826, 4.864], [-7.596, 1.616, 4.931], [-4.557, 1.616, 4.931], [-1.519, 1.616, 4.931], [-7.592, 4.228, 5.036], [-4.562, 4.227, 5.034], [-1.518, 4.228, 5.035], [-3.045, 3.046, 6.864], [-9.108, 3.049, 6.866], [-6.076, 3.036, 6.884], [-3.039, 5.672, 6.957], [-9.114, 5.675, 6.968], [-6.077, 5.67, 6.976], [-4.558, 4.458, 7.02], [-7.597, 4.459, 7.026], [-1.519, 4.462, 7.024], [-3.05, 1.464, 7.863], [-9.1, 1.471, 7.872], [-6.072, 1.456, 7.903], [-1.522, 1.517, 8.887], [-4.545, 1.45, 8.94], [-4.549, 4.329, 8.944], [-7.596, 1.476, 8.939], [-7.607, 4.346, 8.955], [-1.524, 4.334, 8.946], [-6.076, 4.317, 9.95], [-0.011, 4.435, 9.987], [-3.039, 4.387, 9.98], [-1.499, 1.62, 10.813], [-6.056, 2.742, 10.91], [-6.071, 0.103, 10.906], [-7.623, 1.417, 10.924], [-4.53, 1.392, 10.926], [0.0, 2.848, 10.934], [-3.048, 2.799, 10.933], [-0.063, 0.198, 10.92], [-2.988, 0.125, 10.96], [-1.685, 0.065, 12.674], [-6.008, 3.263, 12.858], [-6.102, 5.554, 12.904], [-8.571, 2.722, 12.924], [-3.5, 2.609, 12.936], [-7.052, 1.448, 13.24], [-7.71, 4.367, 13.342], [-5.157, 1.46, 13.326], [-4.351, 4.425, 13.459], [-2.478, 4.252, 13.444], [-1.212, 1.723, 13.476], [-0.466, 4.462, 13.49], [-7.616, 5.823, 14.205], [-3.043, 5.651, 14.258], [-7.172, 2.883, 14.325], [-0.445, 0.169, 14.298], [-4.8, 0.035, 14.325], [-2.283, 2.736, 14.417], [-4.89, 2.928, 14.373], [-0.592, 2.943, 14.461], [-6.138, 4.443, 15.148], [-8.368, 1.55, 15.234], [-3.852, 1.516, 15.263], [-1.574, 4.417, 15.367], [-2.748, 2.901, 16.107], [-7.279, 2.943, 16.065], [-2.674, 0.018, 16.041], [-7.234, 0.025, 16.01], [-4.617, 3.159, 16.165], [-0.027, 3.174, 16.211], [-5.357, 0.25, 16.137], [-0.802, 0.28, 16.153], [-2.291, 1.401, 16.918], [-6.874, 1.406, 16.887], [-3.121, 4.317, 16.91], [-7.647, 4.327, 16.898], [-5.011, 1.639, 17.008], [-0.418, 1.651, 17.017], [-4.991, 4.551, 16.987], [-0.401, 4.578, 17.039], [-6.128, 3.038, 17.854], [-1.545, 3.042, 17.87], [-3.875, 0.125, 17.864], [-8.37, 0.144, 17.861], [-2.706, 1.504, 18.683], [-7.267, 1.525, 18.693], [-2.717, 4.412, 18.691], [-7.242, 4.427, 18.692], [-4.587, 1.766, 18.812], [0.002, 1.781, 18.816], [-5.387, 4.671, 18.801], [-0.838, 4.684, 18.825], [-2.294, 5.796, 19.52], [-6.859, 5.81, 19.545], [-3.133, 2.892, 19.53], [-7.659, 2.906, 19.534], [-5.004, 0.246, 19.654], [-0.415, 0.261, 19.654], [-4.98, 3.148, 19.653], [-0.425, 3.168, 19.662], [-6.119, 1.634, 20.492], [-1.586, 1.63, 20.474], [-3.876, 4.529, 20.484], [-8.371, 4.548, 20.481], [-2.731, 0.095, 21.306], [-7.255, 0.122, 21.359], [-2.713, 3.021, 21.328], [-7.235, 3.034, 21.338], [-4.6, 0.345, 21.448], [-0.011, 0.356, 21.436], [-5.373, 3.268, 21.459], [-0.84, 3.271, 21.428], [-2.329, 4.392, 22.192], [-6.889, 4.423, 22.21], [-3.105, 1.498, 22.134], [-7.629, 1.514, 22.181], [-5.012, 4.648, 22.336], [-0.458, 4.655, 22.304], [-4.968, 1.73, 22.281], [-0.384, 1.771, 22.239]]}}], "notes_on_the_results": {"notes": ["at electron barriers under 0.31 eV the Fermi level is inside r²SCAN's own conduction band, whose electrons may hold the barrier up", "the search could add or remove atoms at the chemical potentials given, as if from a reservoir, and the interface energy includes what that gained; had the two crystals been their only source, with pure elements left over, the same cells would give 2.95 J/m², or less if those elements reacted in turn", "the valence edge is the highest level on the k-mesh, without spin–orbit coupling, so the gap and the hole barrier may be a little over this method's converged values"]}, "run_times": ["structure search with the learned potential PET-MAD, 3 runs (224 to 240 atoms): 1,238 to 1,969 s each on 16 vCPUs (AMD EPYC).", "r²SCAN relaxation, 3 runs (224 to 240 atoms): 393 to 601 s each on 16 vCPUs (AMD EPYC).", "r²SCAN single point (240 atoms): 2,278 s on 16 vCPUs (AMD EPYC).", "r²SCAN single point, 2 runs (224 to 225 atoms): 296 to 896 s each on 16 vCPUs (Intel Xeon)."]}